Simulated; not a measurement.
{"formula": "Ba3Pd3Pt", "space_group": "C2/m", "property": "electric field gradients and quadrupole couplings", "method": {"name": "r²SCAN", "program": "our DFT code", "known_error": "These runs use's own PAW data, which differ from the ground state's."}, "notes": ["The gradients are for atoms at rest. Vzz is the tensor's principal value of largest size. A coupling is the size of eQVzz/h, for the isotope's tabulated quadrupole moment Q (Stone, IAEA, INDC(NDS)-0833, 2021). A site's number counts its element's sites in the structure's order.", "Spin–orbit coupling is left out, which can move the gradients at and beside Pt. In our tests it moved some heavy elements' by next to nothing, and Bi's in Bi₂Se₃ by over half.", "We haven't compared a gradient at Pt with measurement, so the known error doesn't cover it."], "caution": "Some of these results are doubtful; see the notes after them.", "values": {"sites": {"Ba1": {"Vzz_1e21_V_per_m2": 13.0, "asymmetry": 0.78, "isotope": "137Ba", "quadrupole_coupling_size_MHz": 74.4, "highest_NQR_line_MHz": 40.8}, "Ba2": {"Vzz_1e21_V_per_m2": -5.41, "asymmetry": 0.63, "isotope": "137Ba", "quadrupole_coupling_size_MHz": 30.9, "highest_NQR_line_MHz": 16.4}, "Ba3": {"Vzz_1e21_V_per_m2": 4.33, "asymmetry": 0.28, "isotope": "137Ba", "quadrupole_coupling_size_MHz": 24.7, "highest_NQR_line_MHz": 12.5}, "Pd1": {"Vzz_1e21_V_per_m2": 9.33, "asymmetry": 0.3, "isotope": "105Pd", "quadrupole_coupling_size_MHz": 149, "highest_NQR_line_MHz": 43.9}, "Pd2": {"Vzz_1e21_V_per_m2": 7.03, "asymmetry": 0.8, "isotope": "105Pd", "quadrupole_coupling_size_MHz": 112, "highest_NQR_line_MHz": 30.6}, "Pd3": {"Vzz_1e21_V_per_m2": -8.47, "asymmetry": 0.91, "isotope": "105Pd", "quadrupole_coupling_size_MHz": 135, "highest_NQR_line_MHz": 36.3}, "Pt": {"Vzz_1e21_V_per_m2": -20.5, "asymmetry": 0.74, "Vzz_axis": "towards a neighbouring Pd"}}}, "structure": {"cell": {"a": 11.507, "b": 4.496, "c": 15.422, "beta": 97.4}, "sites": [["Ba", "4i", 0.0761, 0, 0.1145], ["Ba", "4i", 0.125, 0, 0.4238], ["Ba", "4i", 0.1804, 0, 0.7351], ["Pd", "4i", 0.2208, 0, 0.9585], ["Pd", "4i", 0.4183, 0, 0.4238], ["Pd", "4i", 0.476, 0, 0.7303], ["Pt", "4i", 0.3697, 0, 0.1179]], "relaxed_in": "r²SCAN", "starting_structure": "a calculated one from the Alexandria database"}, "ground_state": {"method": "r²SCAN", "program": "our DFT code", "energy_above_hull_meV_per_atom": 100, "magnetic_order": "none"}, "notes_on_the_results": {"notes": ["By Löwdin's projections in our DFT code, Pt's d orbitals hold 9.17 electrons, and dxy + dx²−y² − (dxz + dyz)/2 − dz² is +0.07, with z along the axis of Vzz. These counts move charge from anions to cations, so they compare only between sites with like neighbours, and to about 0.03 electron. A positive imbalance makes Vzz more positive, but uneven p orbitals, which aren't counted, often outweigh it.", "The gradient at Pd1, Pd2, Pd3 and Pt is what is left of large parts that cancel. In our repeats of gradients over 0.3 × 10²¹ V/m² that passed our other checks, our DFT code's and VASP's sizes differed by over a quarter at 3 of 36 sites of Pd.", "At Ba1, Ba2, Ba3, Pd1, Pd2 and Pd3, a coarser mesh of k-points may change the gradient by up to a quarter, or by 0.04 × 10²¹ V/m² where it is small.", "Where the asymmetry is near 1, Vzz's sign and axis say little."]}, "run_times": {"this_property": ["Our DFT code, r²SCAN single point with electric field gradients (14 atoms, 540 k-points): 98 s on 16 vCPUs (Intel Xeon).", "Our DFT code, r²SCAN single point with electric field gradients on a coarser k-mesh as a check (14 atoms, 288 k-points): 2.6 min on 4 vCPUs (Intel Xeon).", "Our DFT code, r²SCAN single point (14 atoms, 288 k-points): 55 s on 16 vCPUs (Intel Xeon).", "Together these used 51 vCPU-minutes."]}}